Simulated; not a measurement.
{"formula": "Ba2UCd2As4", "space_group": "C2/m", "property": "relaxed structure and formation energy", "method": {"name": "r²SCAN+rVV10", "program": "dft", "known_error": "On compounds of Pa to Cm in our tests, with or without rVV10, it missed over 50 measured formation enthalpies by 0.07 to 0.08 eV per atom and 147 volumes by 2.2% on average. Its competing phases and elements may have used any of our builds. Put on one zero, their energies agreed within 0.13 meV per atom in nine of ten, but about one magnetic run in fifty ended in another state."}, "notes": ["A learned potential took the relaxation's first steps, and DFT finished it. No distortion of lower symmetry was looked for, except any that an order of spins or orbitals brings, so the crystal may be unstable against one.", "The values with spin–orbit coupling rest on a further run, with no atom moved and the spins started along c. All the others leave it out. With Pa to Cm we haven't tested the coupling's effect on the formation energy against measurement, and it can differ much between functionals and between programs.", "The hull is built from a list of measured and predicted phases of these elements, in the same method. Most of those were relaxed by a learned potential and then loosely by DFT, which in a few left the potential's cell as it was.", "In our tests the cohesive energies of Th to Cm missed by up to 1 eV per atom.", "The states at the Fermi level are averaged over about 0.1 eV.", "A label such as As1 counts that element's sites, in the structure's order.", "Our list of phases has no other structure of this formula, so none was compared.", "A partly filled 5f shell has several states in r²SCAN, and a calculation can end in one that is up to 0.1 eV per atom above the lowest, with another gap and another ranking of the magnetic orders. In our tests, r²SCAN's volumes for metals with moments on uranium ran from 4% too small to 7% too large.", "The moments on uranium are the spins alone, without the orbital moment, which opposes the spin and is usually as large or larger. The real moments on uranium, and their order, may be quite different, and in many such metals they vanish.", "Uranium has no stable isotope, so this crystal is radioactive.", "r²SCAN+rVV10 can give a metal moments that are too large, or that the real one lacks, and can choose the wrong order."], "caution": "Some of these results are doubtful; see the notes after them.", "values": {"formation_energy_eV_per_atom": -1.007, "energy_above_hull_meV_per_atom": 0, "cohesive_energy_eV_per_atom": 3.82, "band_gap_eV": 0.0, "states_at_fermi_level_per_eV_per_atom": 0.21, "unenhanced_sommerfeld_coefficient_mJ_per_K2_per_mol_of_atoms": 0.48, "density_g_per_cm3": 6.92, "volume_Å3_per_atom": 27.65, "magnetic_order": "antiferromagnetic", "kind_of_order_is_decided_in_this_method": true, "net_moment_μB_per_formula_unit": 0.0, "formation_energy_with_spin_orbit_eV_per_atom": -1.008, "band_gap_with_spin_orbit_eV": 0.0, "states_at_fermi_level_with_spin_orbit_per_eV_per_atom": 0.24, "dimensions_of_bonding": 3, "is_polar": false, "nearest_neighbours_Å": {"Cd–As": 2.65, "U–As": 2.92, "Ba–As": 3.37}, "neighbours": {"Ba": "7 As at 3.37 to 3.50 Å", "U": "6 As (4 at 2.92 and 2 at 3.04 Å) [UAs₆ octahedron, angles 85 to 95°]", "Cd": "4 As (1 at 2.65, 2 at 2.68 and 1 at 2.86 Å) and 2 Cd at 3.16 Å [CdAs₄ tetrahedron]", "As1": "3 Cd (2 at 2.68 and 1 at 2.86 Å), 1 U at 3.04 Å and 3 Ba (1 at 3.37 and 2 at 3.39 Å)", "As2": "1 Cd at 2.65 Å, 2 U at 2.92 Å and 4 Ba (2 at 3.48 and 2 at 3.50 Å)"}, "shortest_distances_of_other_pairs_Å": {"U–Cd": 3.53, "Ba–Cd": 3.72, "Ba–Ba": 3.89}, "lowest_mixture_of_other_formulas": [{"formula": "Ba2Cd2As3", "space_group": "C2/m", "share_of_atoms": 0.778, "formation_energy_eV_per_atom": -0.968, "structure_is_from": "the Materials Project"}, {"formula": "UAs", "space_group": "R-3m", "share_of_atoms": 0.222, "formation_energy_eV_per_atom": -1.139, "structure_is_from": "the Materials Project"}], "energy_above_that_mixture_meV_per_atom": -1}, "structure": {"cell": {"a": 15.759, "b": 4.32, "c": 7.776, "beta": 109.88}, "sites": [["Ba", "4i", 0.1308, 0, 0.5707], ["U", "2a", 0, 0, 0], ["Cd", "4i", 0.3245, 0, 0.008], ["As", "4i", 0.2021, 0, 0.2081], ["As", "4i", 0.491, 0, 0.2457]], "relaxed_in": "r²SCAN+rVV10", "before_relaxation": {"source": "a calculated one from the Alexandria database", "space_group": "C2/m", "cell": {"a": 15.839, "b": 4.356, "c": 7.86, "beta": 109.71}, "sites": [["Ba", "4i", 0.131, 0, 0.5729], ["U", "2a", 0, 0, 0], ["Cd", "4i", 0.3258, 0, 0.0093], ["As", "4i", 0.1997, 0, 0.2078], ["As", "4i", 0.4936, 0, 0.2453]]}}, "notes_on_the_results": {"notes": ["Through its 7 As, Ba shares faces with 3 Ba and 1 U, edges with 4 Ba, 1 U and 3 Cd, and corners with 6 U and 7 Cd. Through its 6 As, U shares faces with 2 Ba, edges with 2 Ba, 2 U and 4 Cd, and corners with 12 Ba and 2 Cd. Through its 4 As, Cd shares edges with 3 Ba, 2 U and 2 Cd, and corners with 7 Ba, 1 U and 2 Cd (Cd–As–Cd 107°).", "The formation energy is relative to bcc Ba, α-U, hcp Cd and grey As.", "It has no gap, as the valence and conduction bands overlap, by at least 0.53 eV. DFT can miss strong correlation in the 5f bands of uranium, so the real states at the Fermi level may be quite different.", "With spin–orbit coupling it has no gap, as the valence and conduction bands overlap by at least 0.42 eV. Without it there is none, as they overlap by at least 0.53 eV. The two overlaps come from different k-points, so a change in them needn't all be the coupling's."]}, "run_times": {"relaxation_and_ground_state": ["The learned potential PET-OMat, first guess at the structure, which DFT may not use (9 atoms): 7 s on 4 vCPUs (Intel Xeon).", "r²SCAN+rVV10 single point, 2 runs (9 atoms): 23 s (128 k-points, light settings) and 25 s (36 k-points, spin-polarised) on 4 vCPUs (Intel Xeon).", "r²SCAN+rVV10 single point, 9 runs (spin-polarised): from 33 s (18 atoms, 64 k-points, light settings) to 75 s (18 atoms, 216 k-points) on 16 vCPUs (Intel Xeon), summing to 8.0 min.", "r²SCAN+rVV10 relaxation (9 atoms, 160 k-points, spin-polarised, 6 steps): 4.0 min on 16 vCPUs (Intel Xeon).", "r²SCAN+rVV10 single point with band energies, 3 runs (18 atoms, 216 k-points, spin-polarised): from 29 s (bands at 25 k-points) to 2.5 min (bands at 168 k-points) on 16 vCPUs, summing to 4.0 min.", "r²SCAN+rVV10 single point with density of states (18 atoms, 40 k-points, 320-point k-mesh for the density of states, spin-polarised): 62 s on 16 vCPUs (Intel Xeon).", "r²SCAN+rVV10+SOC single point with density of states (18 atoms, 40 k-points, 320-point k-mesh for the density of states): 3.6 min on 16 vCPUs (Intel Xeon).", "r²SCAN+rVV10+SOC single point with band energies (18 atoms, 40 k-points, bands at 11 k-points): 1.9 min on 16 vCPUs (Intel Xeon).", "Together these used 6.1 vCPU-hours."]}}